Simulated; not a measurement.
{"formula": "Na2SrPuO4", "space_group": "P2/m", "property": "refractive index and optical absorption", "method": {"name": "r²SCAN by independent particles, moved to HSE06's gap, without excitons, local fields, phonons or spin–orbit coupling", "program": "dft", "known_error": "We have no test on magnets, and in our tests on 54 other crystals with direct gaps over 1.2 eV, it missed the refractive index measured below the gap by 3% on average."}, "notes": ["Spin–orbit coupling, which is left out, splits a partly filled f shell, and may change the gap and this spectrum markedly.", "The onsets share the error of HSE06's gap. We have no test on such magnets, and in our tests on four magnetic dioxides of actinides HSE06 missed the measured gap by 0.3 eV on average.", "The remaining notes are on the crystal's structure and ground state.", "A partly filled 5f shell has several states in r²SCAN, and a calculation can end in one that is up to 0.1 eV per atom above the lowest, with another gap and another ranking of the magnetic orders.", "r²SCAN puts the filled 5f levels of plutonium too high and the empty ones too low, so the real gap may be much wider than r²SCAN's, as it was by 1.5 to 2 eV in our tests of three dioxides.", "With spin–orbit coupling a gap in r²SCAN is usually too narrow, so it needn't be nearer the real one than the gap without.", "r²SCAN can choose the wrong magnetic order, or give one to a crystal that really has none."], "caution": "Some of these results are doubtful; see the notes after them.", "structure": {"cell": {"a": 5.881, "b": 3.532, "c": 6.175, "beta": 110.87}, "sites": [["Na", "1a", 0, 0, 0], ["Na", "1f", 0, 0.5, 0.5], ["Sr", "1e", 0.5, 0.5, 0], ["Pu", "1g", 0.5, 0, 0.5], ["O", "2m", 0.2863, 0, 0.7212], ["O", "2n", 0.2783, 0.5, 0.2785]], "relaxed_in": "r²SCAN", "starting_structure": "a calculated one from the Alexandria database"}, "values": {"refractive_index_at_long_wavelengths": 1.84, "electronic_permittivity": 3.37, "refractive_index_at_589_nm": 1.87, "refractive_index_at_589_nm_by_polarisation": {"at 41° from a": 1.76, "along b": 1.9, "at 20° from c": 1.95}, "birefringence_at_long_wavelengths": 0.166, "birefringence_at_589_nm": 0.183, "abbe_number": 32, "onset_of_direct_absorption_at_1_per_μm_eV": 3.49, "onset_above_band_gap_eV": 0.15, "onset_of_direct_absorption_at_10_per_μm_eV": 5.36, "direct_absorption_at_589_nm_per_μm": 0, "efficiency_of_an_ideal_solar_cell_0.5_μm_thick_by_direct_absorption_percent": 1.2}, "ground_state": {"method": "r²SCAN", "program": "dft", "energy_above_hull_meV_per_atom": 30, "magnetic_order": "antiferromagnetic"}, "notes_on_the_results": {"notes": ["Every transition is moved up by 1.99 eV, which makes the least direct gap 3.44 eV, as in HSE06. The band gap in HSE06 is 3.34 eV, and without phonons nothing is absorbed between the two.", "The transition across r²SCAN's least direct gap is forbidden or nearly so: its Kane energy 2|p|²/m is under 0.01 eV. No transition at that point up to 3.0 eV higher has a mean Kane energy of 1 eV.", "Some polarisation reaches 1 per μm at 3.48 eV, and at 3.58 eV all of them do, a spread of 0.10 eV. The first polarisation lies at 27° from c and the last along b, 90° apart.", "Up to 10 eV, the mean ε₂, smoothed by 0.1 eV, has peaks of 0.28 at 3.9 eV, 2.0 at 5.8 eV, 3.8 at 7.4 eV and 3.4 at 8.9 eV.", "The shift exceeds the gap that it corrects, so the strength of the absorption near the edge is uncertain. Where that absorption is strong, the index is uncertain too, even at long wavelengths. In a magnet one shift for all transitions is crude, and those within an ion's own shell, which colour many such crystals, are missing. With Pu, spin–orbit coupling could lower the edge by anything from almost nothing to about 1.2 eV, and no value from this spectrum is corrected for that. If p, d or f levels of Pu form a band edge, spin–orbit coupling mixes them, which can brighten a weak or forbidden transition, though not one that parity forbids, and can shrink the spread between polarisations. r²SCAN misplaces the f levels of Pu, so the transitions from or to them are unreliable.", "The remaining notes are on the crystal's structure and ground state.", "The ground state's moments on plutonium are the spins alone, without the orbital moments that spin–orbit coupling brings. The real moments on plutonium, and their order, may be quite different, or they may vanish."]}, "run_times": {"this_property": ["HSE06 single point with band energies, 2 runs (16 atoms, 3×3×3 k-mesh, bands at 5 k-points, spin-polarised): 3.2 to 6.0 min each on 16 vCPUs (Intel Xeon).", "PBEsol+U single point, 2 runs (16 atoms, 12 k-points, spin-polarised): 10 to 13 s each on 4 vCPUs (Intel Xeon).", "PBEsol+U search for the lowest filling of the orbitals (16 atoms, 12 k-points, spin-polarised, light settings): 43 s on 4 vCPUs (Intel Xeon).", "r²SCAN single point with independent-particle optics, 2 runs (16 atoms, 168 k-points, spin-polarised): 54 s (1 k-point for the optics, 56 empty bands) and 19 min (85 empty bands, k·p interpolation between the k-points) on 16 vCPUs (Intel Xeon).", "Together these used 7.9 vCPU-hours."]}}